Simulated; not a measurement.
{"formula": "Y6InSe5", "space_group": "C2/m", "property": "orbital make-up of the electronic states", "method": {"name": "r²SCAN+rVV10, with Löwdin's projections of the states", "program": "our DFT code", "known_error": "In our tests on 61 crystals, our DFT code and VASP agreed within 0.05 eV on a centre and 1 point on a share nine times in ten, but another choice of orbitals often changes a share by 10 to 60% of itself, and typically moves a centre by 0.1 eV, or by 0.3 for an early metal's d and 0.7 for a metal's p."}, "notes": ["Our DFT code projects the states on free atoms' orbitals, made orthogonal by Löwdin's method, and our own script averages over energy, so counts and shares are approximate.", "A shell's centre is the mean energy of the middle 80% of its filled states, over all its element's atoms, and its marks are the means around their 10% and 90% points. Its count includes its share of the bonds, so a formally empty shell has one too.", "Energies are from the Fermi level, and states are counted down to −17 eV. A shell may have gaps between its marks, so its centre is a mean and needn't be a level. Weight in a distant band can pull a mark far out, and the centre too.", "Densities of states are of both spins, and are converged to about 5%, except beside narrow peaks and in dips. Those at the Fermi level are averaged over about 0.1 eV, so beside a steep edge they take in its tail.", "The rest of the states lies in shells that aren't named, such as most elements' outer s, or in no orbital, as between the atoms. Most metals' empty p shells aren't projected on, so their neighbours' counts and shares take in part of that weight.", "The d shell of Y is wide enough to take in part of the neighbours' states, so its weight in the filled states and at the Fermi level can be too high.", "These states are calculated without spin–orbit coupling, which would split In 5p and Se 4p."], "values": {"filled_shells": {"Y 4d": {"electrons_per_atom": 2.1, "centre_eV": null, "lower_mark_eV": null, "upper_mark_eV": -0.5}, "In 5s": {"electrons_per_atom": 1.2, "centre_eV": -5.85, "lower_mark_eV": -6.8, "upper_mark_eV": -4.6}, "In 5p": {"electrons_per_atom": 2.6, "centre_eV": -1.47, "lower_mark_eV": -4.3, "upper_mark_eV": -0.7}, "Se 4p": {"electrons_per_atom": 4.6, "centre_eV": -5.05, "lower_mark_eV": -6.2, "upper_mark_eV": -4.2}}, "states_at_the_fermi_level_per_eV_per_atom": 0.38, "mean_states_per_eV_per_atom_in_ranges_from_the_fermi_level": {"−1.5 to 0 eV": 0.39, "−0.3 to 0 eV": 0.33, "0 to 0.3 eV": 0.41, "0 to 1.5 eV": 0.6}, "shares_at_the_fermi_level_percent": {"Y 4d": 78, "Se 4p": 8, "In 5p": 7, "the rest": 7}, "states_at_the_fermi_level_per_eV_per_atom_of_its_element": {"Y 4d": 0.59, "In 5s": 0.004, "In 5p": 0.31, "Se 4p": 0.07}}, "structure": {"cell": {"a": 7.149, "b": 12.354, "c": 7.124, "beta": 109.4}, "sites": [["Y", "4i", 0.2525, 0, 0.7496], ["Y", "8j", 0.2489, 0.3318, 0.749], ["In", "2a", 0, 0, 0], ["Se", "2d", 0, 0.5, 0.5], ["Se", "4g", 0, 0.3335, 0], ["Se", "4h", 0, 0.1667, 0.5]], "relaxed_in": "r²SCAN+rVV10", "starting_structure": "a calculated one from the Alexandria database"}, "ground_state": {"method": "r²SCAN+rVV10", "program": "our DFT code", "energy_above_hull_meV_per_atom": 4, "magnetic_order": "none"}, "notes_on_the_results": {"notes": ["Part of Y 4d lies far down, among the s bands, which pull its lower mark down to −9.9 eV, and can pull its centre too, which comes out at −3.47 eV, so neither is given as a value.", "Within 1.5 eV of the Fermi level the density of states, per eV and atom and averaged over about 0.1 eV, is highest (0.89) at the upper end of that range. Within 1.5 eV of the Fermi level it is lowest (0.20) at −0.75 eV."]}, "run_times": {"this_property": ["Our DFT code, r²SCAN+rVV10 single point with density of states (12 atoms, 6×6×6 k-mesh, 1,210-point k-mesh for the density of states): 68 s on 16 vCPUs (AMD EPYC)."]}}